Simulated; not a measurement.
{"formula": "Au6AlSn", "space_group": "C2/m", "property": "relaxed structure and formation energy", "method": {"name": "r²SCAN", "program": "dft", "known_error": "On alloys and other crystals with few anions or none in our tests, it missed measured formation enthalpies by 0.05 eV per atom and volumes by 1.5% on average. Its competing phases and elements may have used any of our builds. Put on one zero, their energies agreed within 0.13 meV per atom in nine of ten, but about one magnetic run in fifty ended in another state."}, "notes": ["A learned potential took the relaxation's first steps, and DFT finished it. No distortion of lower symmetry was looked for, except any that an order of spins or orbitals brings, so the crystal may be unstable against one.", "The values with spin–orbit coupling rest on a further run, with no atom moved. All the others leave it out.", "The hull is built from a list of measured and predicted phases of these elements, in the same method. Most of those were relaxed by a learned potential and then loosely by DFT, which in a few left the potential's cell as it was.", "In our tests the cohesive energies of 22 transition metals missed by 0.4 eV per atom on average, and a compound carries its elements' errors in proportion.", "The states at the Fermi level are averaged over about 0.1 eV.", "A label such as Au1 counts that element's sites, in the structure's order.", "The formation energy is relative to fcc Au, fcc Al and grey Sn.", "Our list of phases has no other structure of this formula, so none was compared.", "r²SCAN puts grey tin, the reference for Sn, about 0.1 eV per atom too far below white tin, the metal (against the real difference in Mehl et al., arXiv:2010.07168). So a metal's formation energy can be about 0.1 eV too high for each Sn atom, as our fit to measured intermetallics also finds, with a wide scatter. That changes its energy above the hull only where elemental Sn is a competing phase."], "structure": {"cell": {"a": 7.438, "b": 7.24, "c": 6.568, "beta": 122.63}, "sites": [["Au", "4i", 0.2851, 0, 0.4633], ["Au", "8j", 0.0961, 0.2134, 0.7534], ["Al", "2a", 0, 0, 0], ["Sn", "2b", 0, 0.5, 0]], "relaxed_in": "r²SCAN", "before_relaxation": {"source": "a calculated one from the Alexandria database", "space_group": "C2/m", "cell": {"a": 7.386, "b": 7.332, "c": 6.601, "beta": 121.64}, "sites": [["Au", "4i", 0.2826, 0, 0.4678], ["Au", "8j", 0.1013, 0.2146, 0.753], ["Al", "2a", 0, 0, 0], ["Sn", "2b", 0, 0.5, 0]]}}, "values": {"formation_energy_eV_per_atom": -0.106, "energy_above_hull_meV_per_atom": 59, "cohesive_energy_eV_per_atom": 3.53, "band_gap_eV": 0.0, "states_at_fermi_level_per_eV_per_atom": 0.26, "unenhanced_sommerfeld_coefficient_mJ_per_K2_per_mol_of_atoms": 0.62, "density_g_per_cm3": 14.8, "volume_Å3_per_atom": 18.62, "magnetic_order": "none", "formation_energy_with_spin_orbit_eV_per_atom": -0.107, "band_gap_with_spin_orbit_eV": 0.0, "states_at_fermi_level_with_spin_orbit_per_eV_per_atom": 0.27, "dimensions_of_bonding": 3, "is_polar": false, "nearest_neighbours_Å": {"Au–Al": 2.6, "Au–Sn": 2.95}, "neighbours": {"Au1": "1 Al at 2.61 Å, 9 Au at 2.85 to 3.30 Å and 1 Sn at 2.98 Å", "Au2": "2 Al at 2.60 and 3.27 Å, 7 Au at 2.83 to 3.30 Å and 2 Sn at 2.95 and 2.96 Å", "Al": "10 Au (4 at 2.60, 2 at 2.61 and 4 at 3.27 Å)", "Sn": "10 Au (4 at 2.95, 4 at 2.96 and 2 at 2.98 Å)"}, "shortest_distances_of_other_pairs_Å": {"Al–Sn": 3.62}, "lowest_mixture_of_other_formulas": [{"formula": "Au4Al", "space_group": "P2_13", "share_of_atoms": 0.625, "formation_energy_eV_per_atom": -0.212, "structure_is_from": "the Materials Project"}, {"formula": "AuSn", "space_group": "P6_3/mmc", "share_of_atoms": 0.25, "formation_energy_eV_per_atom": -0.13, "structure_is_from": "the Materials Project"}, {"formula": "Au", "share_of_atoms": 0.125}], "energy_above_that_mixture_meV_per_atom": 59}, "notes_on_the_results": {"notes": ["No lower state came from starting with parallel spins."]}, "run_times": {"relaxation_and_ground_state": ["The learned potential PET-MAD, first guess at the structure, which DFT may not use (8 atoms): 16 s on 4 vCPUs (Intel Xeon).", "r²SCAN single point, 4 runs (8 atoms): from 12 s to 28 s (both of those: 245 k-points, spin-polarised, light settings) on 4 vCPUs, summing to 78 s.", "r²SCAN single point (8 atoms, 600 k-points): 14 s on 16 vCPUs (Intel Xeon).", "r²SCAN relaxation (8 atoms, 245 k-points, 6 steps): 14 s on 16 vCPUs (Intel Xeon).", "r²SCAN single point with band energies (8 atoms, 320 k-points, bands at 408 k-points): 20 s on 16 vCPUs (Intel Xeon).", "r²SCAN single point with density of states (8 atoms, 128 k-points, 1,024-point k-mesh for the density of states): 13 s on 16 vCPUs (Intel Xeon).", "r²SCAN+SOC single point with density of states (8 atoms, 128 k-points, 1,024-point k-mesh for the density of states): 32 s on 16 vCPUs (Intel Xeon).", "Together these used 31 vCPU-minutes."]}}